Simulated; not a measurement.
{"formula": "Li2ScIO6", "space_group": "R3", "property": "point defect", "of": {"defect": "interstitial H"}, "method": {"name": "HSE06 supercell at one k-point, with the atoms held where r²SCAN left them after a search in PBEsol, and corrected for its size", "program": "VASP 6.6.1, with our DFT code for the band gap and the permittivities, and pydefect 0.10.1 for the correction"}, "notes": ["Charges from +1 to −1 were calculated, in a supercell of 80 atoms whose images lie 10.2 Å apart. There, at one mean-value k-point, away from Γ, VASP relaxed twelve defect structures with PBEsol, and then, with r²SCAN, the best at each charge that the defect held. A relaxation stops, often at its first step in the second functional, once it is predicted to gain under 4 meV more in the first or 8 meV in the second, and that gain is counted. One that runs out of steps may have up to 50 meV left. The size correction (after Kumagai and Oba) uses a static permittivity of 13.2 to 19.9 by axis.", "VASP then ran HSE06 on three of the defect's structures and on the perfect cell, with the atoms held. Those are the states that were stable in r²SCAN or might become so, and the hybrid hasn't tested any other charge. The valence-band top is the perfect cell's highest level, moved by r²SCAN's step from its k-point to the true top, and the gap of 4.7 eV is HSE06's by our DFT code. These values leave out spin–orbit coupling, which hardly changes the ground state's gap.", "Only its likeliest places were calculated, so a lower one may have been missed. Only the nearest neighbours are listed, so longer bonds may be left out.", "The remaining notes are on the crystal's structure and ground state.", "The gap in r²SCAN is typically 20 to 30% too narrow, by our tests."], "caution": "Some of these results are doubtful; see the notes after them.", "structure": {"cell": {"a": 5.124, "c": 13.735}, "sites": [["Li", "3a", 0, 0, 0], ["Li", "3a", 0, 0, 0.4889], ["Sc", "3a", 0, 0, 0.2123], ["I", "3a", 0, 0, 0.706], ["O", "9b", 0.0116, 0.3794, 0.4465], ["O", "9b", 0.0502, 0.6836, 0.2892]], "relaxed_in": "r²SCAN", "starting_structure": "a calculated one from the Alexandria database"}, "values": {"host_band_gap_eV": 4.67, "stable_charges": [1, -1], "transition_levels": [{"charges": "+1/-1", "above_valence_band_eV": 3.35, "below_conduction_band_eV": 1.31}]}, "ground_state": {"method": "r²SCAN", "program": "our DFT code", "energy_above_hull_meV_per_atom": 0, "magnetic_order": "none"}, "notes_on_the_results": {"notes": ["As the Fermi level rises through the gap, the defect's charge goes from +1 to −1. (+1/−1) lies 3.35 eV above the valence-band top and 1.31 eV below the conduction-band bottom. It takes more than one electron at once (negative U), and there the charge 0 lies 0.20 eV higher.", "Counting from the valence-band top, the study from r²SCAN's energies, in the same gap, has (+1/−1) at 3.31 eV.", "At a charge of +1, it has 1 O at 1.02 Å. At a charge of −1, it has 1 O at 0.99 Å.", "HSE06 often makes so wide a gap too narrow, by a few tenths of an eV or, in the widest, by over 2 eV, so levels may lie further from one edge or both than is given, and one just inside the true gap may be missed."], "on_the_method": {"known_error": "This sort of defect wasn't checked systematically, but donors' levels deeper than 0.1 eV were 0.3 eV from measured ones on average, and anion vacancies' 0.5 eV."}}, "run_times": {"this_property": ["Our DFT code, r²SCAN single point (10 atoms, 98 k-points): 10 s on 4 vCPUs (Intel Xeon).", "Our DFT code, HSE06 single point with band energies (10 atoms, 4×4×4 k-mesh, bands at 1 k-point): 15 s on 16 vCPUs (Intel Xeon).", "Our DFT code, r²SCAN single point with band energies (10 atoms, 6×6×6 k-mesh, bands at 4 k-points): 16 s on 4 vCPUs (Intel Xeon).", "Our DFT code, r²SCAN DFPT Γ-point phonons, permittivity and Born charges with their ground state (10 atoms, 98 k-points, further k-points of its own for the field's response): 22 s on 16 vCPUs (Intel Xeon).", "pydefect, finite-size charge corrections, 14 runs: 2 to 3 s each on 4 vCPUs (AMD EPYC), summing to 29 s.", "Its runs, timed or not, include those on the perfect crystal, and the semilocal search for the defect's structures."]}}